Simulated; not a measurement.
{"formula": "Nd2CuO4", "space_group": "I4/mmm", "property": "permittivity and refractive index", "units": {}, "notes": ["The starting structure is a measured one from the Crystallography Open Database, with 7 atoms in the primitive cell.", "Our PAW files hold the 4f electrons of Nd in the core, as those of a trivalent ion, so its 4f moments and levels are left out unless a method treats that shell by name.", "The ground states with a U are in r²SCAN+U (U = 3 eV on Cu).", "Each ground state has the lowest of a few collinear magnetic orders, which needn't be the real crystal's.", "A method without structure_from relaxed the crystal itself. Its time sums all of its runs on this crystal, with any search of magnetic orders. A method with structure_from starts from that ground state, whose runs its time leaves out, and so does one with relaxed_again_from, which then relaxes the crystal by its own method. Runs on elements and free atoms, which many crystals share, are mostly left out too. Machines differ, so like runs' times can differ severalfold. K-points are counted before symmetry."], "calculated": {"meta-GGAs": [{"method": "r²SCAN with independent particles and r²SCAN's gap", "program": "our DFT code", "structure_from": "r²SCAN", "calculation": "an absorption spectrum", "magnetic_order_of_its_ground_state": "antiferromagnetic", "qualified_as": {"electronic permittivity": "a mean over directions", "refractive index": "at long wavelengths; a mean over directions", "birefringence": "at long wavelengths; in size"}, "values": {"electronic permittivity": 7.3, "refractive index": 2.7, "birefringence": 0.847}, "vCPU_hours": 3.9, "longest_run": "Our DFT code, r²SCAN single point with independent-particle optics (14 atoms, 200 k-points, 62 empty bands, spin-polarised): 13 min on 16 vCPUs (Intel Xeon)"}, {"method": "r²SCAN+D3, with HSE06's ε∞", "program": "our DFT code", "structure_from": "r²SCAN+D3", "calculation": "the dielectric response", "magnetic_order_of_its_ground_state": "antiferromagnetic", "values": {"static permittivity": 15.7}, "details": {"static permittivity": "a mean over directions, with 17.3 along a and 12.6 along c of the calculated I4/mmm cell"}, "vCPU_hours": 16, "longest_run": "Our DFT code, HSE06 DFPT permittivity and Born charges with their ground state (14 atoms, 48 k-points, spin-polarised): 17 min on 32 vCPUs (Intel Xeon)", "time_is_shared_with": ["HSE06"]}, {"method": "r²SCAN+D4, with HSE06's ε∞", "program": "our DFT code", "structure_from": "r²SCAN+D4", "calculation": "the dielectric response", "magnetic_order_of_its_ground_state": "antiferromagnetic", "values": {"static permittivity": 16.0}, "details": {"static permittivity": "a mean over directions, with 17.6 along a and 12.7 along c of the calculated I4/mmm cell"}, "vCPU_hours": 16, "longest_run": "Our DFT code, HSE06 DFPT permittivity and Born charges with their ground state (14 atoms, 48 k-points, spin-polarised): 13 min on 32 vCPUs (AMD EPYC)", "time_is_shared_with": ["HSE06"]}, {"method": "r²SCAN+rVV10, with HSE06's ε∞", "program": "our DFT code", "structure_from": "r²SCAN+rVV10", "calculation": "the dielectric response", "magnetic_order_of_its_ground_state": "antiferromagnetic", "values": {"static permittivity": 15.5}, "details": {"static permittivity": "a mean over directions, with 17.1 along a and 12.4 along c of the calculated I4/mmm cell"}, "vCPU_hours": 16, "longest_run": "Our DFT code, r²SCAN+rVV10 finite-difference Γ-point phonons with their ground state (14 atoms, 128 k-points, spin-polarised): 15 min on 16 vCPUs (AMD EPYC)", "time_is_shared_with": ["HSE06"]}, {"method": "r²SCAN, with HSE06's ε∞", "program": "our DFT code", "structure_from": "r²SCAN", "calculation": "the dielectric response", "magnetic_order_of_its_ground_state": "antiferromagnetic", "values": {"static permittivity": 16.3}, "details": {"static permittivity": "a mean over directions, with 17.9 along a and 13 along c of the calculated I4/mmm cell"}, "vCPU_hours": 13, "longest_run": "Our DFT code, r²SCAN finite-difference Γ-point phonons with their ground state (14 atoms, 128 k-points, spin-polarised): 8.7 min on 16 vCPUs (Intel Xeon)", "time_is_shared_with": ["HSE06"]}], "functionals with a Hubbard U": [{"method": "PBEsol+U", "program": "our DFT code", "relaxed_again_from": "r²SCAN", "calculation": "the dielectric response", "magnetic_order_of_its_ground_state": "antiferromagnetic", "qualified_as": {"static permittivity": "on the crystal relaxed again in that, with a U of 7 eV on Cu", "electronic permittivity": "on the crystal relaxed again in that, with a U of 7 eV on Cu", "refractive index": "of the electrons alone, at long wavelengths, on the crystal relaxed again in that, with a U of 7 eV on Cu", "birefringence": "of the electrons alone, at long wavelengths, on the crystal relaxed again in that, with a U of 7 eV on Cu; in size"}, "values": {"static permittivity": 19.1, "electronic permittivity": 6.93, "refractive index": 2.63, "birefringence": 0.705}, "details": {"static permittivity": "a mean over directions, with 21.6 along a and 14.1 along c of the calculated I4/mmm cell", "electronic permittivity": "a mean over directions, with 8.1 along a and 4.58 along c of the calculated I4/mmm cell", "refractive index": "a mean over directions, with 2.85 along a and 2.14 along c of the calculated I4/mmm cell"}, "vCPU_hours": 3.9, "longest_run": "Our DFT code, PBEsol+U DFPT Γ-point phonons, permittivity and Born charges with their ground state (14 atoms, 200 k-points, 800-point k-mesh for the field's response in a reduced basis, spin-polarised): 13 min on 16 vCPUs (Intel Xeon)"}, {"method": "r²SCAN+U with independent particles and r²SCAN+U's gap", "program": "our DFT code", "structure_from": "r²SCAN+U", "calculation": "an absorption spectrum", "magnetic_order_of_its_ground_state": "antiferromagnetic", "qualified_as": {"electronic permittivity": "a mean over directions", "refractive index": "at long wavelengths; a mean over directions", "birefringence": "at long wavelengths; in size"}, "values": {"electronic permittivity": 5.67, "refractive index": 2.38, "birefringence": 0.427}, "vCPU_hours": 1.4, "longest_run": "Our DFT code, r²SCAN+U single point with independent-particle optics (14 atoms, 200 k-points, 62 empty bands, spin-polarised): 4.7 min on 16 vCPUs (AMD EPYC)"}, {"method": "r²SCAN+U, with HSE06's ε∞", "program": "our DFT code", "structure_from": "r²SCAN+U", "calculation": "the dielectric response", "magnetic_order_of_its_ground_state": "antiferromagnetic", "values": {"static permittivity": 16.4}, "details": {"static permittivity": "a mean over directions, with 18 along a and 13.2 along c of the calculated I4/mmm cell"}, "vCPU_hours": 17, "longest_run": "Our DFT code, HSE06 DFPT permittivity and Born charges with their ground state (14 atoms, 48 k-points, spin-polarised): 16 min on 32 vCPUs (Intel Xeon)", "time_is_shared_with": ["HSE06"]}], "hybrid functionals": [{"method": "HSE06", "program": "our DFT code", "structure_from": "r²SCAN", "calculation": "the dielectric response", "magnetic_order_of_its_ground_state": "antiferromagnetic", "qualified_as": {"electronic permittivity": "on the structure from r²SCAN", "refractive index": "on the structure from r²SCAN, of the electrons alone, at long wavelengths", "birefringence": "on the structure from r²SCAN, of the electrons alone, at long wavelengths; in size"}, "values": {"electronic permittivity": 4.72, "refractive index": 2.17, "birefringence": 0.268}, "details": {"electronic permittivity": "a mean over directions, with 5.09 along a and 3.96 along c of the calculated I4/mmm cell", "refractive index": "a mean over directions, with 2.26 along a and 1.99 along c of the calculated I4/mmm cell"}, "vCPU_hours": 4.6, "longest_run": "Our DFT code, HSE06 DFPT permittivity and Born charges with their ground state (14 atoms, 48 k-points, spin-polarised): 7.3 min on 32 vCPUs (AMD EPYC)", "time_is_shared_with": ["r²SCAN, with HSE06's ε∞"]}, {"method": "HSE06", "program": "our DFT code", "structure_from": "HSE06", "calculation": "the dielectric response", "magnetic_order_of_its_ground_state": "antiferromagnetic", "qualified_as": {"refractive index": "of the electrons alone, at long wavelengths", "birefringence": "of the electrons alone, at long wavelengths; in size"}, "values": {"static permittivity": 16.7, "electronic permittivity": 4.72, "refractive index": 2.17, "birefringence": 0.272}, "details": {"static permittivity": "a mean over directions, with 18.2 along a and 13.8 along c of the calculated I4/mmm cell", "electronic permittivity": "a mean over directions, with 5.1 along a and 3.95 along c of the calculated I4/mmm cell", "refractive index": "a mean over directions, with 2.26 along a and 1.99 along c of the calculated I4/mmm cell"}, "vCPU_hours": 12, "longest_run": "Our DFT code, HSE06 DFPT Γ-point phonons with their ground state (14 atoms, 3×3×3 k-mesh, spin-polarised): 27 min on 16 vCPUs (Intel Xeon)"}, {"method": "HSE06", "program": "our DFT code", "structure_from": "r²SCAN+rVV10", "calculation": "the dielectric response", "magnetic_order_of_its_ground_state": "antiferromagnetic", "qualified_as": {"electronic permittivity": "on the structure from r²SCAN+rVV10", "refractive index": "on the structure from r²SCAN+rVV10, of the electrons alone, at long wavelengths", "birefringence": "on the structure from r²SCAN+rVV10, of the electrons alone, at long wavelengths; in size"}, "values": {"electronic permittivity": 4.72, "refractive index": 2.17, "birefringence": 0.265}, "details": {"electronic permittivity": "a mean over directions, with 5.1 along a and 3.97 along c of the calculated I4/mmm cell", "refractive index": "a mean over directions, with 2.26 along a and 1.99 along c of the calculated I4/mmm cell"}, "vCPU_hours": 5.7, "longest_run": "Our DFT code, HSE06 DFPT permittivity and Born charges with their ground state (14 atoms, 48 k-points, spin-polarised): 9.8 min on 32 vCPUs (AMD EPYC)", "time_is_shared_with": ["r²SCAN+rVV10, with HSE06's ε∞"]}, {"method": "HSE06", "program": "our DFT code", "structure_from": "r²SCAN+D3", "calculation": "the dielectric response", "magnetic_order_of_its_ground_state": "antiferromagnetic", "qualified_as": {"electronic permittivity": "on the structure from r²SCAN+D3", "refractive index": "on the structure from r²SCAN+D3, of the electrons alone, at long wavelengths", "birefringence": "on the structure from r²SCAN+D3, of the electrons alone, at long wavelengths; in size"}, "values": {"electronic permittivity": 4.72, "refractive index": 2.17, "birefringence": 0.265}, "details": {"electronic permittivity": "a mean over directions, with 5.1 along a and 3.97 along c of the calculated I4/mmm cell", "refractive index": "a mean over directions, with 2.26 along a and 1.99 along c of the calculated I4/mmm cell"}, "vCPU_hours": 10, "longest_run": "Our DFT code, HSE06 DFPT permittivity and Born charges with their ground state (14 atoms, 48 k-points, spin-polarised): 17 min on 32 vCPUs (Intel Xeon)", "time_is_shared_with": ["r²SCAN+D3, with HSE06's ε∞"]}, {"method": "HSE06", "program": "our DFT code", "structure_from": "r²SCAN+D4", "calculation": "the dielectric response", "magnetic_order_of_its_ground_state": "antiferromagnetic", "qualified_as": {"electronic permittivity": "on the structure from r²SCAN+D4", "refractive index": "on the structure from r²SCAN+D4, of the electrons alone, at long wavelengths", "birefringence": "on the structure from r²SCAN+D4, of the electrons alone, at long wavelengths; in size"}, "values": {"electronic permittivity": 4.72, "refractive index": 2.17, "birefringence": 0.266}, "details": {"electronic permittivity": "a mean over directions, with 5.1 along a and 3.97 along c of the calculated I4/mmm cell", "refractive index": "a mean over directions, with 2.26 along a and 1.99 along c of the calculated I4/mmm cell"}, "vCPU_hours": 7.8, "longest_run": "Our DFT code, HSE06 DFPT permittivity and Born charges with their ground state (14 atoms, 48 k-points, spin-polarised): 13 min on 32 vCPUs (AMD EPYC)", "time_is_shared_with": ["r²SCAN+D4, with HSE06's ε∞"]}, {"method": "HSE06", "program": "our DFT code", "structure_from": "r²SCAN+U", "calculation": "the electrons' response", "magnetic_order_of_its_ground_state": "antiferromagnetic", "qualified_as": {"electronic permittivity": "on the structure from r²SCAN+U", "refractive index": "on the structure from r²SCAN+U, of the electrons alone, at long wavelengths", "birefringence": "on the structure from r²SCAN+U, of the electrons alone, at long wavelengths; in size"}, "values": {"electronic permittivity": 4.72, "refractive index": 2.17, "birefringence": 0.272}, "details": {"electronic permittivity": "a mean over directions, with 5.1 along a and 3.95 along c of the calculated I4/mmm cell", "refractive index": "a mean over directions, with 2.26 along a and 1.99 along c of the calculated I4/mmm cell"}, "vCPU_hours": 9.7, "longest_run": "Our DFT code, HSE06 DFPT permittivity and Born charges with their ground state (14 atoms, 48 k-points, spin-polarised): 16 min on 32 vCPUs (Intel Xeon)"}, {"method": "HSE06+D3", "program": "our DFT code", "structure_from": "HSE06+D3", "calculation": "the dielectric response", "magnetic_order_of_its_ground_state": "antiferromagnetic", "qualified_as": {"refractive index": "of the electrons alone, at long wavelengths", "birefringence": "of the electrons alone, at long wavelengths; in size"}, "values": {"static permittivity": 15.1, "electronic permittivity": 4.74, "refractive index": 2.18, "birefringence": 0.266}, "details": {"static permittivity": "a mean over directions, with 16.4 along a and 12.5 along c of the calculated I4/mmm cell", "electronic permittivity": "a mean over directions, with 5.12 along a and 3.99 along c of the calculated I4/mmm cell", "refractive index": "a mean over directions, with 2.26 along a and 2 along c of the calculated I4/mmm cell"}, "vCPU_hours": 8.5, "longest_run": "Our DFT code, HSE06+D3 DFPT Γ-point phonons with their ground state (14 atoms, 3×3×3 k-mesh, spin-polarised): 15 min on 16 vCPUs (AMD EPYC)"}, {"method": "HSEsol", "program": "our DFT code", "structure_from": "HSEsol", "calculation": "the dielectric response", "magnetic_order_of_its_ground_state": "antiferromagnetic", "qualified_as": {"refractive index": "of the electrons alone, at long wavelengths", "birefringence": "of the electrons alone, at long wavelengths; in size"}, "values": {"static permittivity": 15.5, "electronic permittivity": 4.83, "refractive index": 2.2, "birefringence": 0.28}, "details": {"static permittivity": "a mean over directions, with 16.8 along a and 12.9 along c of the calculated I4/mmm cell", "electronic permittivity": "a mean over directions, with 5.23 along a and 4.02 along c of the calculated I4/mmm cell", "refractive index": "a mean over directions, with 2.29 along a and 2.01 along c of the calculated I4/mmm cell"}, "vCPU_hours": 13, "longest_run": "Our DFT code, HSEsol DFPT Γ-point phonons with their ground state (14 atoms, 3×3×3 k-mesh, spin-polarised): 26 min on 16 vCPUs (Intel Xeon)"}, {"method": "PBE0", "program": "our DFT code", "structure_from": "PBE0", "calculation": "the dielectric response", "magnetic_order_of_its_ground_state": "antiferromagnetic", "qualified_as": {"refractive index": "of the electrons alone, at long wavelengths", "birefringence": "of the electrons alone, at long wavelengths; in size"}, "values": {"static permittivity": 16.5, "electronic permittivity": 4.67, "refractive index": 2.16, "birefringence": 0.262}, "details": {"static permittivity": "a mean over directions, with 17.9 along a and 13.6 along c of the calculated I4/mmm cell", "electronic permittivity": "a mean over directions, with 5.04 along a and 3.93 along c of the calculated I4/mmm cell", "refractive index": "a mean over directions, with 2.24 along a and 1.98 along c of the calculated I4/mmm cell"}, "vCPU_hours": 12, "longest_run": "Our DFT code, PBE0 DFPT Γ-point phonons with their ground state (14 atoms, 3×3×3 k-mesh, spin-polarised): 21 min on 16 vCPUs (AMD EPYC)"}, {"method": "r²SCAN with independent particles and HSE06's gap", "program": "our DFT code", "structure_from": "r²SCAN", "calculation": "an absorption spectrum", "magnetic_order_of_its_ground_state": "antiferromagnetic", "qualified_as": {"electronic permittivity": "a mean over directions"}, "values": {"electronic permittivity": 5.07}, "vCPU_hours": 3.7, "longest_run": "Our DFT code, HSE06 single point with band energies (14 atoms, 36 k-points, bands at 6 k-points, spin-polarised): 7.4 min on 16 vCPUs (Intel Xeon)", "time_is_shared_with": ["r²SCAN with independent particles and HSE06's gap, at 589 nm", "r²SCAN with independent particles and HSE06's gap, at long wavelengths"]}, {"method": "r²SCAN with independent particles and HSE06's gap, at 589 nm", "program": "our DFT code", "structure_from": "r²SCAN", "calculation": "an absorption spectrum", "magnetic_order_of_its_ground_state": "antiferromagnetic", "qualified_as": {"refractive index": "a mean over directions", "birefringence": "in size"}, "values": {"refractive index": 2.43, "birefringence": 0.636}, "vCPU_hours": 3.7, "longest_run": "Our DFT code, HSE06 single point with band energies (14 atoms, 36 k-points, bands at 6 k-points, spin-polarised): 7.4 min on 16 vCPUs (Intel Xeon)", "time_is_shared_with": ["r²SCAN with independent particles and HSE06's gap", "r²SCAN with independent particles and HSE06's gap, at long wavelengths"]}, {"method": "r²SCAN with independent particles and HSE06's gap, at long wavelengths", "program": "our DFT code", "structure_from": "r²SCAN", "calculation": "an absorption spectrum", "magnetic_order_of_its_ground_state": "antiferromagnetic", "qualified_as": {"refractive index": "a mean over directions", "birefringence": "in size"}, "values": {"refractive index": 2.25, "birefringence": 0.431}, "vCPU_hours": 3.7, "longest_run": "Our DFT code, HSE06 single point with band energies (14 atoms, 36 k-points, bands at 6 k-points, spin-polarised): 7.4 min on 16 vCPUs (Intel Xeon)", "time_is_shared_with": ["r²SCAN with independent particles and HSE06's gap", "r²SCAN with independent particles and HSE06's gap, at 589 nm"]}, {"method": "r²SCAN+U with independent particles and HSE06's gap", "program": "our DFT code", "structure_from": "r²SCAN+U", "calculation": "an absorption spectrum", "magnetic_order_of_its_ground_state": "antiferromagnetic", "qualified_as": {"electronic permittivity": "a mean over directions"}, "values": {"electronic permittivity": 4.66}, "vCPU_hours": 2.3, "longest_run": "Our DFT code, r²SCAN+U single point with independent-particle optics (14 atoms, 200 k-points, 62 empty bands, spin-polarised): 5.9 min on 16 vCPUs (Intel Xeon)", "time_is_shared_with": ["r²SCAN+U with independent particles and HSE06's gap, at 589 nm", "r²SCAN+U with independent particles and HSE06's gap, at long wavelengths"]}, {"method": "r²SCAN+U with independent particles and HSE06's gap, at 589 nm", "program": "our DFT code", "structure_from": "r²SCAN+U", "calculation": "an absorption spectrum", "magnetic_order_of_its_ground_state": "antiferromagnetic", "qualified_as": {"refractive index": "a mean over directions", "birefringence": "in size"}, "values": {"refractive index": 2.27, "birefringence": 0.383}, "vCPU_hours": 2.3, "longest_run": "Our DFT code, r²SCAN+U single point with independent-particle optics (14 atoms, 200 k-points, 62 empty bands, spin-polarised): 5.9 min on 16 vCPUs (Intel Xeon)", "time_is_shared_with": ["r²SCAN+U with independent particles and HSE06's gap", "r²SCAN+U with independent particles and HSE06's gap, at long wavelengths"]}, {"method": "r²SCAN+U with independent particles and HSE06's gap, at long wavelengths", "program": "our DFT code", "structure_from": "r²SCAN+U", "calculation": "an absorption spectrum", "magnetic_order_of_its_ground_state": "antiferromagnetic", "qualified_as": {"refractive index": "a mean over directions", "birefringence": "in size"}, "values": {"refractive index": 2.16, "birefringence": 0.277}, "vCPU_hours": 2.3, "longest_run": "Our DFT code, r²SCAN+U single point with independent-particle optics (14 atoms, 200 k-points, 62 empty bands, spin-polarised): 5.9 min on 16 vCPUs (Intel Xeon)", "time_is_shared_with": ["r²SCAN+U with independent particles and HSE06's gap", "r²SCAN+U with independent particles and HSE06's gap, at 589 nm"]}]}, "without_a_value": [{"methods": ["a repeat of the dielectric response, on r²SCAN in our DFT code"], "why": "It ran, and gave no value of this that we count."}, {"methods": ["the dielectric response, on B3LYP in our DFT code"], "why": "It ran, and gave no value of this that we count. Its report says: This tool's values are printed only as calculated, and are too unsure to count as results. The response to a field didn't converge with the k-points of our usual mesh, and a run on a finer one gave no result. "}, {"methods": ["the dielectric response, on r²SCANh in our DFT code"], "why": "It ran, and gave no value of this that we count. Its report says: A magnet's response isn't set up here in r²SCANh."}, {"methods": ["the dielectric response, on r²SCAN0 in our DFT code"], "why": "It ran, and gave no value of this that we count. Its report says: A magnet's response isn't set up here in r²SCAN0."}, {"methods": ["the dielectric response, on LDA in our DFT code"], "why": "Our set-up doesn't run it: A permittivity needs an insulator, and this crystal has no gap, or almost none. That goes by its ground state in LDA, and not by the real crystal."}, {"methods": ["the dielectric response, on PBEsol in our DFT code"], "why": "Our set-up doesn't run it: A permittivity needs an insulator, and this crystal has no gap, or almost none. That goes by its ground state in PBEsol, and not by the real crystal."}, {"methods": ["the dielectric response, on RPBE in our DFT code"], "why": "Our set-up doesn't run it: A permittivity needs an insulator, and this crystal has no gap, or almost none. That goes by its ground state in RPBE, and not by the real crystal."}, {"methods": ["the dielectric response, on revPBE in our DFT code"], "why": "Our set-up doesn't run it: A permittivity needs an insulator, and this crystal has no gap, or almost none. That goes by its ground state in revPBE, and not by the real crystal."}, {"methods": ["the dielectric response, on BLYP in our DFT code"], "why": "Our set-up doesn't run it: A permittivity needs an insulator, and this crystal has no gap, or almost none. That goes by its ground state in BLYP, and not by the real crystal."}, {"methods": ["the dielectric response, on revPBE+D3 in our DFT code"], "why": "Our set-up doesn't run it: A permittivity needs an insulator, and this crystal has no gap, or almost none. That goes by its ground state in revPBE+D3, and not by the real crystal."}, {"methods": ["the electrons' response (functional: pbesol)"], "why": "It ran, and gave no value of this that we count. Its report says: Electronic permittivity: no result. In PBEsol this magnet came out with no gap, or almost none. Its states weren't searched in that functional, so that needn't be the lowest."}, {"methods": ["the electrons' response (functional: r2scan)"], "why": "Our set-up doesn't run it: The response to a field isn't set up here in r²SCAN for a magnet."}, {"methods": ["an absorption spectrum (gap: G0W0)"], "why": "Our set-up doesn't run it: VASP has no PAW file for GW of Nd."}, {"methods": ["an absorption spectrum with spin–orbit coupling"], "why": "Our set-up doesn't run it: A magnet's spectrum with spin–orbit coupling hasn't been set up here."}, {"methods": ["the dielectric response, on PBE in our DFT code"], "why": "Our set-up doesn't run it: A permittivity needs an insulator, and this crystal has no gap, or almost none. That goes by its ground state in PBE, and not by the real crystal."}, {"methods": ["the dielectric response, on PBE+D3 in our DFT code"], "why": "Our set-up doesn't run it: A permittivity needs an insulator, and this crystal has no gap, or almost none. That goes by its ground state in PBE+D3, and not by the real crystal."}]}